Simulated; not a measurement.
{"formula": "LiNbO3", "space_group": "R-3", "property": "point defect", "of": {"defect": "C on O's site"}, "method": {"name": "HSE06 supercell at one k-point, with the atoms held where r²SCAN left them after a search in PBEsol, and corrected for its size", "program": "VASP 6.6.1, with our DFT code for the band gap and the permittivities, and pydefect 0.10.1 for the correction", "known_error": "Only two deep acceptors' levels were checked, which were 0.06 and 0.13 eV deeper than measured."}, "notes": ["Charges from +4 to −2 were calculated, in a supercell of 80 atoms whose images lie 10.4 Å apart. There, at one mean-value k-point, away from Γ, VASP relaxed 22 defect structures with PBEsol, and then, with r²SCAN, the best at each charge that the defect held. A relaxation stops, often at its first step in the second functional, once it is predicted to gain under 4 meV more in the first or 8 meV in the second, and that gain is counted. One that runs out of steps may have up to 50 meV left. The size correction (after Kumagai and Oba) uses a static permittivity of 11 to 27 by axis.", "In such a compound of Nb, HSE06's gap may be too wide as well as too narrow, and the levels' depths err with it.", "The remaining notes are on the crystal's structure and ground state.", "A real form can lie above another if it is made at high pressure or temperature. DFT can also misrank two forms, as r²SCAN puts rutile above anatase, and hcp Co above bcc.", "In a wide-gap oxide of Ti, V, Nb, Ta, Mo or W, the gap in r²SCAN is typically 0 to 15% below the measured edge of absorption, by our tests."], "caution": "Some of these results are doubtful; see the notes after them.", "structure": {"cell": {"a": 5.209, "c": 14.218}, "sites": [["Li", "6c", 0, 0, 0.1432], ["Nb", "6c", 0, 0, 0.3562], ["O", "18f", 0.0289, 0.3173, 0.2556]], "relaxed_in": "r²SCAN", "starting_structure": "a measured one from the Crystallography Open Database"}, "values": {"host_band_gap_eV": 5.5, "stable_charges": null, "transition_levels": [{"charges": "+4/+3", "above_valence_band_eV": 3.51, "below_conduction_band_eV": 1.99}, {"charges": "+3/-2", "above_valence_band_eV": null, "below_conduction_band_eV": null}]}, "ground_state": {"method": "r²SCAN", "program": "our DFT code", "energy_above_hull_meV_per_atom": 31, "magnetic_order": "none"}, "notes_on_the_results": {"notes": ["VASP then ran HSE06 on seven of the defect's structures and on the perfect cell, with the atoms held. Those are the states that were stable in r²SCAN or might become so, and the hybrid hasn't tested any other charge. The valence-band top is the perfect cell's highest level, moved by r²SCAN's step from its k-point to the true top, and the gap of 5.5 eV is HSE06's by our DFT code.", "The study in r²SCAN has these doubts. The closed shell at a charge of +2 came out unstable beside a stable open one, from whose structure it wasn't started. So a lower form or spin of it may have been missed, and its energy and levels aren't settled. That charge may be the lowest in mid-gap, so the energy there isn't settled. The hybrid ran only on its structures, so a level beside a charge of +2 isn't settled here either.", "As the Fermi level rises through the gap, the defect's charge seems to go from +4 to +3, then −2. (+4/+3) lies 3.51 eV above the valence-band top and 1.99 eV below the conduction-band bottom. (+3/−2) isn't settled, and came out 3.68 eV above the valence-band top and 1.81 eV below the conduction-band bottom. It takes more than one electron at once (negative U), and there the charge +2 lies 0.32 eV higher, +1 lies 0.68 eV higher, 0 lies 0.41 eV higher and −1 lies 0.45 eV higher.", "Counting from the valence-band top, the study from r²SCAN's energies, in the same gap, has (+4/+3) at 3.43 eV; (+3/−2) at 3.58 eV. Not all of that study's levels are settled.", "At a charge of −2, it has 2 Nb at 1.89 to 1.96 Å and 2 Li at 2.19 to 2.23 Å, where O had 2 Nb at 1.88 to 2.13 Å and 2 Li at 2.14 to 2.25 Å. At a charge of +3, with one unpaired electron and 65% of the atoms' spin on one Nb, it has 2 O at 1.34 Å, where O had 2 Nb at 1.88 to 2.13 Å and 2 Li at 2.14 to 2.25 Å (of which 2 Li are now 2.52 to 2.67 Å away and 2 Nb are now 2.24 to 3.68 Å away), and lies 1.5 Å off the site. At a charge of +4, it has 2 O at 1.31 Å, where O had 2 Nb at 1.88 to 2.13 Å and 2 Li at 2.14 to 2.25 Å (of which 2 Li are now 2.54 to 2.68 Å away and 2 Nb are now 2.43 to 3.70 Å away), and lies 1.5 Å off the site.", "At a charge of +3, HSE06 leaves a force of 0.8 eV/Å, net of any in the perfect cell, on an atom, so that state might gain up to some tenths of an eV by relaxing.", "No charge more positive than +4 was calculated, though it may reach one, so a level may be missing. Only the nearest neighbours are listed, so longer bonds may be left out.", "The remaining notes are on the crystal's structure and ground state.", "The crystal lies 31 meV per atom above another structure of this formula, a measured one (COD 2101175) in space group R3c."]}, "run_times": {"this_property": ["Our DFT code, r²SCAN single point (10 atoms, 98 k-points): 4 s on 4 vCPUs (AMD EPYC).", "Our DFT code, HSE06 single point with band energies (10 atoms, 4×4×4 k-mesh, bands at 3 k-points): 20 s on 16 vCPUs (AMD EPYC).", "Our DFT code, r²SCAN single point with band energies (10 atoms, 196 k-points, bands at 4 k-points): 6 s on 4 vCPUs (AMD EPYC).", "Our DFT code, r²SCAN DFPT Γ-point phonons, permittivity and Born charges with their ground state (10 atoms, 98 k-points, further k-points of its own for the field's response): 13 s on 16 vCPUs (AMD EPYC).", "pydefect, finite-size charge corrections, 32 runs: 2 to 4 s each on 4 vCPUs, summing to 78 s.", "Its runs, timed or not, include those on the perfect crystal, and the semilocal search for the defect's structures."]}}